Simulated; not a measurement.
{"formula": "RhZnSn4", "space_group": "I4/mcm", "property": "optical response and colour of a metal", "method": {"name": "r²SCAN", "program": "dft", "known_error": "In our tests on 21 metals, its reflectance near 633 nm missed the measured one by 4 percentage points in the median, but by 19 to 28 in copper, TiN and AuAl₂, and in an earlier test by 38 in VN."}, "notes": ["The spectrum is that of independent particles, without local fields or spin–orbit coupling. The free electrons' damping isn't calculated, but taken as 0.1 eV. The transitions between bands are smeared by 0.1 eV, and their lifetimes, which would smooth peaks and dips, are left out.", "A reflectance is a flat surface's at normal incidence, and the colour is that of its mirror reflection in daylight. They and ε are means over polarisations. The film is free-standing and has that mean ε, and the sunlight is AM1.5G. The sphere is far smaller than the wavelength, and a value for a range is a mean over photon energy.", "The lowest plasmon is taken as the first energy at which ε₁ rises through zero with an ε₂ under 2, or under 5 if that zero is sharp. The strongest peak of energy loss can lie far higher. Over 8 eV ε₁ often grazes zero, so the plasmon can be many eV wide, and another zero could have counted. Its energy hasn't been tested against measurement.", "The remaining notes are on the crystal's structure and ground state.", "r²SCAN puts grey tin, the reference for Sn, about 0.1 eV per atom too far below white tin, the metal (against the real difference in Mehl et al., arXiv:2010.07168). So a metal's formation energy can be about 0.1 eV too high for each Sn atom, as our fit to measured intermetallics also finds, with a wide scatter. That changes its energy above the hull only where elemental Sn is a competing phase."], "values": {"unscreened_plasma_energy_of_free_electrons_eV": 4.45, "least_unscreened_plasma_energy_over_polarisations_eV": 3.54, "polarisation_of_plasmon_and_onset": "along c", "lowest_plasmon_eV": 13.62, "interband_onset_eV": null, "reflectance_percent": {"450 nm": 63, "550 nm": 67, "633 nm": 64, "650 nm": 64}, "permittivity_at_633_nm": {"ε1": -0.94, "ε2": 30}, "interband_ε2": {"0.5 eV": 84, "0.75 eV": 55, "1 eV": 42, "1.25 eV": 39, "1.5 eV": 37, "2 eV": 31, "3 eV": 20, "5 eV": 7.1}, "plasmonic_quality_−ε1/ε2_at_633_nm": 0.03, "colour_CIELAB": {"L*": 85, "a*": -2, "b*": 2, "C*": 3}, "sunlight_absorbed_by_an_opaque_piece_percent": 34, "daylight_through_a_10_nm_film_percent": 13, "width_of_hyperbolic_range_eV": 0.0, "absorption_of_a_small_sphere_in_water_um2_per_um3": {"400 to 700 nm": 9.6, "700 to 1350 nm": 3.1}, "mean_interband_ε2_from_800_to_2500_nm": 48}, "structure": {"cell": {"a": 6.771, "c": 11.283}, "sites": [["Rh", "4a", 0, 0, 0.25], ["Zn", "4c", 0, 0, 0], ["Sn", "16l", 0.1572, 0.6572, 0.1367]], "relaxed_in": "r²SCAN", "starting_structure": "a calculated one from the Alexandria database"}, "ground_state": {"method": "r²SCAN", "program": "dft", "energy_above_hull_meV_per_atom": 126, "magnetic_order": "none"}, "notes_on_the_results": {"notes": ["The free electrons' plasma energy is 4.45 eV (3.5 across c and 5.9 along c). The plasmon is given for light polarised along c, where the crystal conducts best. With the transitions between bands, the lowest plasmon lies at 13.62 eV, where that polarisation's ε₁ rises through zero and ε₂, with the free electrons' part, is 0.42.", "For light polarised along c, the ε₂ of the transitions between bands is already over 1 at 0.3 eV, the lowest energy that is looked at, so no onset is given. A clear window, in which it stays under 1 just above the plasmon, is looked for only where the plasmon lies under 5 eV.", "At 633 nm, by axis, ε is 11 + 32i across c and −26 + 26i along c. Depending on the polarisation, it reflects 57% across c and 78% along c, a contrast of 21 points.", "The absorption of a small sphere of it in water has no strong, clear peak between 0.5 and 5 eV, but rises to 53 μm² per μm³ by 5 eV. The sphere's plasmon needs ε₁ near −3.5 and a small ε₂.", "From 0.72 eV to 2.29 eV, ε₁ is negative for one polarisation and positive for another. But to count as hyperbolic it has to be larger in size than ε₂ in both, and no such range is 0.05 eV wide. Within that stretch it comes nearest at 1.28 eV, where ε is 14 + 35i across c and −32 + 49i along c."]}, "run_times": {"this_property": ["r²SCAN single point with independent-particle optics (12 atoms, 245 k-points, 171 bands, k·p interpolation between the k-points): 2.1 min on 4 vCPUs (Intel Xeon)."]}}